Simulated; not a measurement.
{"formula": "SrZnSi2", "space_group": "Pnma", "property": "Bader charges", "method": {"name": "r²SCAN, with Bader's analysis of the density", "program": "our DFT code", "known_error": "In our tests on over 100 crystals, our DFT code's and VASP's mean charges of an element differed by 0.01 e in the median, and by about 0.3 e at most, in perchlorates, where our DFT code's match a calculation with all the electrons."}, "notes": ["Sites are numbered by element in the order of the structure's list, and are given only where an element's atoms differ by 0.05 e or more.", "A Bader charge is not an oxidation state: in a salt it's usually smaller, and in an alloy it also counts how the atoms share the space.", "Our own script averages the atoms' charges, and gives any maximum of the density on a bond between two like atoms of a non-metal or metalloid to those atoms.", "Electrons between the atoms, as in an electride, count as an atom's unless the density has a maximum there."], "values": {"mean_charges_e": {"Sr": 1.34, "Zn": 0.08, "Si": -0.71}, "charges_of_unlike_sites_e": {"Si1": -0.7, "Si2": -0.63, "Si3": -0.79, "Si4": -0.71}, "mean_basin_volumes_Å3": {"Sr": 18.4, "Zn": 16.9, "Si": 23.4}}, "structure": {"cell": {"a": 14.127, "b": 4.278, "c": 10.859}, "sites": [["Sr", "4c", 0.055, 0.25, 0.2471], ["Sr", "4c", 0.3011, 0.25, 0.0122], ["Zn", "4c", 0.0559, 0.25, 0.9438], ["Zn", "4c", 0.3005, 0.25, 0.3093], ["Si", "4c", 0.0318, 0.25, 0.5318], ["Si", "4c", 0.1109, 0.25, 0.7207], ["Si", "4c", 0.2827, 0.25, 0.7191], ["Si", "4c", 0.3702, 0.25, 0.5262]], "relaxed_in": "r²SCAN", "starting_structure": "a calculated one from the Alexandria database"}, "ground_state": {"method": "r²SCAN", "program": "our DFT code", "energy_above_hull_meV_per_atom": 50, "magnetic_order": "none"}, "run_times": {"this_property": ["Our DFT code, r²SCAN single point with Bader charges (32 atoms, 144 k-points): 35 s on 16 vCPUs (Intel Xeon)."]}}